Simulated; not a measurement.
{"formula": "VO(SeO4)", "space_group": "C2/c", "property": "electronic permittivity and Born charges", "method": {"name": "HSE06 perturbation theory, with the ions held, on the structure from r²SCAN, in its magnetic order", "program": "dft", "known_error": "In our tests of HSE06 on 15 magnetic insulators, beside four in which it gave no value or didn't finish, the electronic permittivity was typically 6% from the measured one, and no crystal's mean error was much over 10%, except in two compounds of Eu, whose values were 20 and 51% too high."}, "notes": ["The indices and the reflectance, at normal incidence, hold well below the gap and above the vibrations, and the polarisability is by Clausius and Mossotti's relation. A single permittivity is a mean over directions, and the single index and the reflectance follow from the mean electronic permittivity. The principal indices are listed lowest first, and the birefringence is their spread.", "Tensors have x along a and y in the plane of a and b, and a Born tensor is that of the atom at its site's listed position, with a row for each direction of the field. An element's sites are numbered in the structure's order.", "The remaining notes are on the crystal's structure and ground state.", "r²SCAN can choose the wrong magnetic order, or give one to a crystal that really has none."], "caution": "Some of these results are doubtful; see the notes after them.", "values": {"electronic_permittivity": 4.55, "refractive_index": 2.13, "principal_refractive_indices": [1.877, 1.95, 2.516], "birefringence": 0.639, "reflectance_below_the_gap": 0.131, "electronic_polarisability_Å3_per_formula_unit": 11.2, "electronic_permittivity_tensor": [[4.38, 0, -1.06], [0, 3.52, 0], [-1.06, 0, 5.76]], "born_charges_e": [{"site": "V", "mean": 7.31, "tensor": [[6.85, 0.27, -3.24], [-1.3, 4.1, -0.37], [-3.38, -0.29, 10.99]]}, {"site": "Se", "mean": 4.2, "tensor": [[4.4, 0, 0.43], [0, 4.36, 0], [0.65, 0, 3.85]]}, {"site": "O1", "mean": -4.14, "tensor": [[-3.24, 0, 3.93], [0, -0.91, 0], [3.94, 0, -8.26]]}, {"site": "O2", "mean": -1.8, "tensor": [[-1.15, -0.5, 0.36], [-0.47, -2.59, 0.72], [0.31, 0.85, -1.66]]}, {"site": "O3", "mean": -1.89, "tensor": [[-2.85, 0.58, -0.92], [0.74, -1.18, 0.34], [-0.91, 0.28, -1.63]]}]}, "structure": {"cell": {"a": 7.436, "b": 7.559, "c": 7.055, "beta": 118.76}, "sites": [["V", "4a", 0, 0, 0], ["Se", "4e", 0, 0.3802, 0.25], ["O", "4e", 0, 0.9546, 0.25], ["O", "8f", 0.0149, 0.2602, 0.4523], ["O", "8f", 0.1955, 0.4832, 0.8413]], "relaxed_in": "r²SCAN", "starting_structure": "a calculated one from the Alexandria database"}, "ground_state": {"method": "r²SCAN", "program": "dft", "energy_above_hull_meV_per_atom": 124, "magnetic_order": "antiferromagnetic"}, "notes_on_the_results": {"notes": ["Where the gap without exact exchange is narrow or closed, as it is here, HSE06's electronic permittivity can be far off.", "The structure's stability wasn't tested in HSE06. In r²SCAN a vibration at Γ is imaginary, at 442i cm⁻¹.", "The remaining notes are on the crystal's structure and ground state.", "Another structure of this formula, one built by analogy with a form of VSO₅, in space group Pnma, lies 27 meV per atom below the crystal.", "Without a U, the gap in r²SCAN of a compound with moments on an open d shell can be several times too narrow."]}, "run_times": {"this_property": ["HSE06 single point (28 atoms, 3×3×3 k-mesh, spin-polarised): 82 s on 16 vCPUs (Intel Xeon).", "HSE06 DFPT permittivity and Born charges with their ground state (28 atoms, 3×3×3 k-mesh, further k-points of its own for the field's response, spin-polarised): 26 min on 32 vCPUs (Intel Xeon).", "Together these used 14 vCPU-hours."]}}